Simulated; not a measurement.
{"formula": "SnO2", "space_group": "P4_2/mnm", "property": "Mössbauer parameters", "of": {"nucleus": "119Sn"}, "method": {"name": "r²SCAN", "program": "dft", "known_error": "In our tests its isomer shifts missed 27 measured ones by 0.12 mm/s on average, and its splittings were typically a quarter off, and too large for tin(II)."}, "notes": ["The parameters are for atoms at rest. The splitting has the sign of eQVzz, for the excited nucleus's tabulated quadrupole moment Q of −132 mb (Stone, IAEA, INDC(NDS)-0833, 2021).", "The isomer shift is against CaSnO₃ or SnO₂, from the density at the nucleus by a straight line that is fitted to measured shifts. How well it ranks similar crystals hasn't been tested.", "Spin–orbit coupling is left out, which can move the gradients at and beside Sn. In our tests it moved some heavy elements' by next to nothing, and Bi's in Bi₂Se₃ by over half.", "The remaining notes are on the crystal's structure and ground state.", "The gap of an oxide of Zn, Cd, In or tetravalent Sn in r²SCAN is often half the real one."], "structure": {"cell": {"a": 4.76, "c": 3.201}, "sites": [["Sn", "2a", 0, 0, 0], ["O", "4f", 0.3059, 0.3059, 0]], "relaxed_in": "r²SCAN", "starting_structure": "a measured one from the Crystallography Open Database"}, "values": {"sites": {"Sn": {"isomer_shift_mm_per_s": 0.04, "quadrupole_splitting_mm_per_s": -0.48, "Vzz_1e21_V_per_m2": 5.41, "asymmetry": 0.71, "Vzz_axis": "at right angles to c"}}}, "measured": ["The measured isomer shift of its Sn atoms is 0.01 mm/s, against BaSnO₃, at room temperature, by Mössbauer spectroscopy, on a bulk sample (Barros et al., Nanomaterials, 2019).", "The measured quadrupole splitting of its Sn atoms is 0.54 mm/s, from 20 to 300 K, by ¹¹⁹Sn Mössbauer spectroscopy (Ibrahim et al., International Journal of Molecular Sciences, 2024)."], "ground_state": {"method": "r²SCAN", "program": "dft", "energy_above_hull_meV_per_atom": 0, "magnetic_order": "none"}, "notes_on_the_results": {"notes": ["By Löwdin's projections, Sn's valence shell holds 0.81 s and 1.43 p electrons, of which the p orbital along the axis of Vzz holds 0.46 electrons, and the two across it 0.48 each on average. These counts move charge from anions to cations, so they compare only between sites with like neighbours, and to about 0.03 electron. So small an imbalance says little about the gradient. In a few test crystals an s electron was worth about +3.6 mm/s of shift, and a p electron −0.4."]}, "run_times": {"this_property": ["r²SCAN single point with electric field gradients (6 atoms, 504 k-points): 4 s on 4 vCPUs (Intel Xeon 6975P-C).", "r²SCAN single point (6 atoms, 504 k-points): 6 s on 4 vCPUs (Intel Xeon Platinum 8375C).", "Together these used 40 vCPU-seconds."]}}